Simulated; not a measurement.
{"formula": "BaFe2(PO4)2", "space_group": "P1", "property": "core-level binding energy in X-ray photoemission", "of": {"line": "P 2p3/2"}, "method": {"name": "HSE06 without the valence electrons' spin–orbit coupling, with a core electron taken out of one atom in a supercell of 52 atoms, and the valence electrons relaxed (ΔSCF)", "program": "dft", "known_error": "In our tests without moments, this calculation in HSE06 missed 25 measured lines of B to Ti by 0.45 eV on average, mostly on the low side."}, "notes": ["The spins were started in the crystal's antiferromagnetic order, but without its U.", "Counted from the valence band's top, an energy tells as much of that top as of the atom's charge, and a spectrum that is counted from the Fermi level would lie higher.", "The sites of P are numbered as the structure lists them, and a value without a site is the mean over its atoms.", "The energies are the calculation's own, with no measured line to set their scale. In the supercell, the DFT code's search for a lower state of the electrons was off. Satellites, vibrations and surfaces are left out.", "The remaining notes are on the crystal's structure and ground state.", "In our tests on oxides, the gap in r²SCAN with a U missed measured ones by 0.5 eV on average, and was about as often too wide as too narrow.", "r²SCAN+U can choose the wrong magnetic order, or give one to a crystal that really has none.", "With a U, an order of the d orbitals can distort a crystal far more than it really does."], "values": {"binding_energy_from_the_valence_band_top_eV": 132.01, "binding_energy_from_the_valence_band_top_by_site_eV": {"P1": 132.0, "P2": 132.03}, "counted_from": "the valence band's top"}, "structure": {"cell": {"a": 4.882, "b": 4.887, "c": 8.27, "alpha": 73.25, "beta": 73.7, "gamma": 60.16}, "sites": [["Ba", "1a", 0, 0, 0], ["Fe", "1a", 0.1728, 0.1665, 0.4898], ["Fe", "1a", 0.8265, 0.8405, 0.5106], ["P", "1a", 0.4232, 0.4301, 0.7279], ["P", "1a", 0.5822, 0.5792, 0.2728], ["O", "1a", 0.1552, 0.4438, 0.6528], ["O", "1a", 0.2579, 0.853, 0.3394], ["O", "1a", 0.3497, 0.3614, 0.9215], ["O", "1a", 0.4347, 0.7567, 0.6679], ["O", "1a", 0.5769, 0.2495, 0.3419], ["O", "1a", 0.6369, 0.6411, 0.0791], ["O", "1a", 0.7536, 0.1609, 0.665], ["O", "1a", 0.8579, 0.5733, 0.3352]], "relaxed_in": "r²SCAN+U (U = 2.5 eV on Fe)", "starting_structure": "a calculated one from the Materials Project"}, "ground_state": {"method": "r²SCAN+U", "program": "dft", "energy_above_hull_meV_per_atom": 0, "magnetic_order": "antiferromagnetic"}, "notes_on_the_results": {"notes": ["The same calculation in plain r²SCAN gives a mean of 135.23 eV. Part of that difference is the core's own, and alike in all of the element's crystals.", "The hole leaves the supercell charged. The DFT code adds 0.70 eV for its periodic images, with the electrons' permittivity of 3.3 to 3.6 that it gives in PBEsol+U.", "The remaining notes are on the crystal's structure and ground state.", "The crystal's relaxation began in space group R-3 with 13 atoms in the primitive cell, and didn't keep that symmetry."]}, "run_times": {"this_property": ["HSE06 single point (26 atoms, 16 k-points, spin-polarised): 13 min on 16 vCPUs (AMD EPYC).", "PBEsol+U DFPT permittivity and Born charges with their ground state (26 atoms, 36 k-points, 96-point k-mesh for the field's response in a reduced basis, spin-polarised): 5.3 min on 16 vCPUs (AMD EPYC).", "pydefect, image-charge correction: 2 s on 4 vCPUs (AMD EPYC).", "HSE06 ΔSCF core-level binding energy from a ground state and a core-hole run, 2 runs (52 atoms, 8 k-points, spin-polarised): 2.2 to 2.4 h each on 16 vCPUs (AMD EPYC).", "r²SCAN+U single point (26 atoms, 16 k-points, spin-polarised): 32 s on 4 vCPUs (AMD EPYC).", "r²SCAN single point (26 atoms, 16 k-points, spin-polarised): 95 s on 4 vCPUs (AMD EPYC).", "r²SCAN ΔSCF core-level binding energy from a ground state and a core-hole run, 2 runs (52 atoms, 8 k-points, spin-polarised): 2.1 to 2.8 min each on 16 vCPUs (AMD EPYC).", "Together these used 81 vCPU-hours."]}}